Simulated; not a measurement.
{"formula": "Cs3P6N11", "space_group": "P4_132", "property": "band gap", "method": {"name": "HSE06, without phonons or spin–orbit coupling, but for the values that name the coupling", "program": "dft", "known_error": "In our tests on crystals other than halides to which it gave 4 to 6 eV, HSE06 missed 14 measured band gaps by 0.4 eV on average, nearly always too narrow, and 28 edges of absorption by as much, either way."}, "structure": {"cell": {"a": 10.682}, "sites": [["Cs", "4a", 0.375, 0.375, 0.375], ["Cs", "8c", 0.7711, 0.7711, 0.7711], ["P", "24e", 0.0424, 0.4503, 0.1815], ["N", "8c", 0.1932, 0.1932, 0.1932], ["N", "12d", 0.125, 0.1829, 0.4329], ["N", "24e", 0.0076, 0.3354, 0.2744]], "relaxed_in": "r²SCAN", "starting_structure": "a calculated one from the Materials Project"}, "values": {"band_gap_eV": 5.49, "gap_type": "direct", "valence_top_at": "Γ", "conduction_bottom_at": "Γ", "least_direct_gap_eV": 5.49, "band_gap_with_spin_orbit_eV": 5.49}, "ground_state": {"method": "r²SCAN", "program": "dft", "energy_above_hull_meV_per_atom": 0, "band_gap_eV": 4.69, "magnetic_order": "none"}, "notes_on_the_results": {"notes": ["Spin–orbit coupling doesn't change the gap in r²SCAN on this structure, and so is taken not to change HSE06's."]}, "run_times": {"this_property": ["HSE06 single point with band energies (80 atoms, 4 k-points, bands at 2 k-points): 45 s on 32 vCPUs (AMD EPYC).", "r²SCAN+SOC single point with band energies (80 atoms, 3×3×3 k-mesh, with a search for the band edges over many further k-points): 7.7 min on 16 vCPUs (AMD EPYC).", "Together these used 2.5 vCPU-hours.", "Of these, the runs added for a study of the band edges with spin–orbit coupling (methods run: r²SCAN+SOC) used 2.1 vCPU-hours.", "A calculation may also rest on runs that weren't added for it."]}}